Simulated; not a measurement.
{"material": "amorphous Si₇₆B₂₄ oxynitride with 30% N", "nominal_atomic_percent": {"B": 9.11, "N": 18.61, "O": 43.43, "Si": 28.84}, "how_its_cells_were_made": "The learned potential PET-MAD-S 1.6 cooled 6 melts of about 101 atoms (starting temperature 4300 to 4500 K) at 120 K/ps, with its pressure corrected to DFT's, to 45% of their starting temperature, and then to 300 K in a few ps. VASP, in r²SCAN+rVV10 without spin, then relaxed each glass's atoms and volume at 0 K. Springs kept the hot anions from pairing. So fast a quench leaves more disorder than a real glass has, and the composition may really crystallise or unmix.", "cell": "Number 3 of 6. One cell's values scatter about the glass's.", "atoms_in_the_cell": {"B": 10, "N": 18, "O": 44, "Si": 28}, "structure": {"method": "A learned potential's quench, last relaxed in r²SCAN+rVV10 by our DFT code.", "cubic_cell_side_angstrom": 10.841, "positions_angstrom": {"B": [[8.12, 1.46, 1.15], [1.74, 1.79, 2.86], [3.16, 5.29, 10.62], [4.31, 5.75, 8.36], [3.35, 4.0, 6.94], [7.71, 8.41, 7.46], [6.88, 5.22, 7.93], [2.09, 8.04, 4.39], [2.92, 9.35, 10.02], [6.31, 9.24, 9.3]], "N": [[4.23, 5.8, 9.8], [1.88, 6.78, 4.92], [0.31, 6.72, 8.34], [3.08, 5.43, 7.5], [2.56, 8.67, 8.71], [2.53, 9.28, 5.17], [1.66, 0.45, 3.36], [3.87, 1.03, 4.98], [6.73, 10.29, 10.16], [6.1, 1.62, 6.55], [2.94, 2.65, 2.99], [1.75, 8.51, 2.97], [5.74, 6.11, 8.05], [8.41, 5.41, 7.85], [3.04, 3.93, 5.57], [6.75, 3.79, 8.01], [7.82, 8.31, 6.05], [3.06, 10.76, 9.6]], "O": [[10.7, 3.67, 0.18], [3.03, 8.85, 0.45], [9.32, 10.46, 10.66], [0.31, 8.85, 10.06], [0.77, 4.12, 8.34], [9.37, 6.45, 10.27], [5.54, 8.25, 9.85], [9.44, 3.03, 8.92], [1.78, 0.09, 7.02], [8.37, 0.24, 5.7], [10.49, 9.67, 1.94], [0.72, 2.3, 2.16], [8.67, 2.75, 6.48], [7.63, 1.89, 10.79], [10.09, 4.37, 2.75], [6.68, 9.16, 7.97], [8.2, 9.02, 3.81], [8.83, 6.18, 4.36], [5.28, 3.25, 4.29], [4.46, 6.16, 4.94], [7.95, 0.98, 8.27], [7.74, 0.24, 1.69], [8.63, 7.97, 8.37], [0.3, 8.98, 7.19], [5.57, 1.71, 9.2], [3.93, 10.03, 2.82], [4.38, 10.45, 7.23], [7.98, 8.39, 0.79], [3.11, 2.02, 0.41], [7.52, 4.05, 3.2], [8.44, 6.12, 1.86], [4.19, 7.5, 2.49], [6.49, 7.21, 3.88], [1.12, 1.92, 9.46], [5.32, 5.3, 2.61], [9.03, 2.23, 1.78], [1.1, 0.22, 0.47], [6.02, 10.19, 5.1], [6.85, 6.16, 10.7], [4.03, 3.12, 7.72], [0.02, 9.84, 4.75], [1.92, 5.52, 10.1], [5.32, 2.97, 1.71], [3.3, 4.55, 0.91]], "Si": [[6.98, 1.02, 9.59], [0.66, 9.86, 3.2], [2.98, 5.73, 5.47], [3.21, 8.73, 2.09], [1.1, 9.78, 6.02], [0.09, 3.16, 9.49], [8.2, 6.82, 0.47], [2.96, 10.26, 7.96], [10.76, 9.97, 0.34], [2.14, 1.08, 10.41], [9.42, 6.57, 8.64], [0.87, 8.34, 8.59], [5.56, 2.6, 7.85], [5.1, 0.37, 5.97], [8.72, 5.15, 3.09], [5.07, 6.61, 3.5], [3.07, 10.61, 4.1], [7.93, 7.53, 4.53], [10.33, 3.17, 1.68], [5.94, 3.86, 2.94], [5.68, 6.65, 9.74], [3.76, 2.7, 4.49], [7.91, 9.97, 0.5], [3.68, 3.07, 1.49], [7.8, 1.38, 6.69], [8.48, 3.69, 7.81], [1.5, 5.53, 8.53], [7.6, 9.78, 5.13]]}}, "density": {"method": "The volume that VASP's r²SCAN+rVV10 gave after the learned potential's quench.", "known_error": "It was 4% from the measured density (root mean square) in 45 oxide glasses and dense films.", "g_per_cm3": 2.41}, "thermal_conductivity": {"method": "Calculated by the harmonic theory of Allen and Feldman, in r²SCAN+rVV10 without spin, by our plane-wave PAW DFT code. That relaxed the cell's atoms again at its volume, to 0.003 eV/Å, and found its force constants by perturbation theory, at 500 eV and Γ. They were interpolated to 4×4×4 wavevectors, with the long-ranged forces of the Born charges. A mode's diffusivity sums its couplings to the others by the heat flux, and we gave that sum's delta function a Gaussian's standard deviation of 1.8 meV, which is four spacings of the lower half of the modes. The modes have Bose–Einstein statistics, and the structure is frozen at every temperature. Anharmonicity, the long free paths of sound waves, any electrons' heat and a film's interfaces are left out.", "known_error": "It usually reads low, and it failed its check on films. For about 55 bulk oxide glasses at room temperature, it gave a median 0.8 of the measured value, and 0.65 to 1.1 for eight in ten. About a quarter of those were measured as diffusivities, which we multiplied by our own heat capacities. For 19 oxide and nitride films the median was 0.8 too, but that range was 0.5 to 1.6, and it predicted the changes between one laboratory's films no better than assuming none. In–Zn and In–Ga–Zn oxides read 0.45 to 0.75, and no oxide of Hf or Zr could be checked. Other temperatures are nearly unchecked, and the cold values can be much lower still, as Si₃N₄'s was at 100 K.", "at_300_k_w_per_m_k": 0.879, "along_x_y_and_z_at_300_k_w_per_m_k": [0.766, 0.984, 0.886], "by_temperature_w_per_m_k": {"100 K": 0.39, "150 K": 0.565, "200 K": 0.698, "250 K": 0.799, "300 K": 0.879, "400 K": 0.992, "500 K": 1.07, "600 K": 1.11}}, "dielectric_response": {"method": "Perturbation theory in r²SCAN+rVV10 by our DFT code, on a shifted 2×2×2 mesh, with the ions' part from the harmonic modes at Γ. One soft mode can dominate that part in a cell.", "known_error": "These weren't themselves checked against measurements. In 356 oxide cells both constants were a median 2% above those of a method in VASP, whose static constant erred by about 25% against measured oxides. That one was 1.6 to 1.8 times too high for five of nine films with much La or Zr, and only 0.4 to 0.6 of the four highest measured constants, those of Nb₂O₅, SrTa₂O₆, LaLuO₃ and a bismuth borate.", "electronic_dielectric_constant": 2.62, "static_dielectric_constant": 4.75, "mean_born_charges_e": {"B": 2.08, "N": -1.99, "O": -1.68, "Si": 3.18}}, "run_times": ["r²SCAN+rVV10 relaxation, perturbation theory with a field and Allen–Feldman sums in our DFT code (100 atoms): 362 s on 16 vCPUs (AMD EPYC)."]}